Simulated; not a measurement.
{"formula": "Bi2MgRuO6", "space_group": "P2_1/c", "property": "altermagnetism and spin splitting", "method": {"name": "r²SCAN", "program": "dft", "known_error": "Its classing of a given order agreed with a second analysis for all 137 antiferromagnets in our tests, so it is as sure as the calculated order and structure."}, "notes": ["The values leave out spin–orbit coupling.", "The remaining notes are on the crystal's structure and ground state.", "The magnetic orders were compared without spin–orbit coupling, which is strong on Ru, and can change which is lowest.", "r²SCAN can choose the wrong magnetic order, or give one to a crystal that really has none."], "caution": "The crystal's structure or ground state is in some doubt; see the notes after the results.", "values": {"is_altermagnet": false, "largest_spin_moment_within_a_sphere_μB": 1.07, "best_other_order_less_best_altermagnet_meV_per_magnetic_atom": -6.9}, "structure": {"cell": {"a": 5.468, "b": 5.739, "c": 9.504, "beta": 123.51}, "sites": [["Bi", "4e", 0.2276, 0.0661, 0.7281], ["Mg", "2a", 0, 0, 0], ["Ru", "2d", 0.5, 0, 0.5], ["O", "4e", 0.1582, 0.0337, 0.2541], ["O", "4e", 0.1995, 0.6807, 0.0216], ["O", "4e", 0.3568, 0.223, 0.0517]], "relaxed_in": "r²SCAN", "starting_structure": "a calculated one from the Alexandria database"}, "ground_state": {"method": "r²SCAN", "program": "dft", "energy_above_hull_meV_per_atom": 24, "magnetic_order": "antiferromagnetic"}, "notes_on_the_results": {"notes": ["In the calculated order, spins are opposed in all of the Ru–Ru pairs at 5.47 Å and in all at 5.55 Å. The real crystal's pattern can be another.", "It isn't an altermagnet, since a translation takes one spin's atoms to the other's, which makes the two spins' bands the same at every k-point. Of the orders that were searched, the best altermagnet lies 6.9 meV per Ru higher. That compares the best order of each sort on the structure and k-points of the search's rougher runs, and so leaves out what each gains by relaxing.", "The remaining notes are on the crystal's structure and ground state.", "One compound that might be among its lowest competing phases, Bi₁₅Ru₁₆O₅₅ (from the Materials Project, space group Cm, with 172 atoms in its primitive cell), went uncalculated, so the energy above the hull may be too low.", "The ground state's band edges weren't searched for again with spin–orbit coupling, so its gap with that may be too wide.", "Without a U, the gap in r²SCAN of a compound with moments on an open d shell can be several times too narrow."]}}